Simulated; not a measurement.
{"formula": "Ga2SiS", "space_group": "I-42d", "property": "point defect", "of": {"defect": "Si vacancy"}, "method": {"name": "r²SCAN supercell at one k-point, searched from several starting structures in PBEsol, corrected for its size, and set against HSE06's band edges", "program": "VASP 6.6.1, with our DFT code for the band edges and the permittivity, and pydefect 0.10.1 for the correction", "known_error": "Seven anion vacancies' levels were 0.6 eV from measured ones on average; formation energies were 0.5 eV off for Schottky and Frenkel pairs, nearly all in halides, and a like calculation of neutral oxygen vacancies was 0.8 eV off."}, "notes": ["The remaining notes are on the crystal's structure and ground state.", "The gap in r²SCAN is typically 20 to 30% too narrow, by our tests."], "caution": "Some of these results are doubtful; see the notes after them.", "values": {"host_band_gap_eV": 2.12, "stable_charges": [2, 0, -2], "further_charges_may_be_stable": true, "transition_levels": [{"charges": "+2/0", "above_valence_band_eV": 0.33, "below_conduction_band_eV": 1.78}, {"charges": "0/-2", "above_valence_band_eV": 1.0, "below_conduction_band_eV": 1.11}], "formation_energy_with_fermi_level_at_valence_band_top_eV": {"+4": 1.39, "+3": 1.45, "+2": 1.12, "+1": 1.64, "0": 1.78, "-1": 2.89, "-2": 3.79, "-3": 6.11, "-4": 8.11}, "formation_energy_with_fermi_level_in_mid_gap_eV": 1.68, "growth_for_these_energies": {"favours_the_defect": "most", "chemical_potentials_from_elements_at_0_K_eV": {"Si": 0.0}, "in_equilibrium_with": ["the phases into which the crystal would decompose, in its place", "elemental Si"]}, "capture_of_a_carrier": {"charge_before": -1, "captures": "hole", "zero_phonon_line_eV": 1.11, "relaxation_energy_eV": null, "mean_phonon_energy_meV": null, "huang_rhys_factor": null, "classical_barrier_to_nonradiative_capture_eV": null, "emission_peak_if_radiative_eV": null, "emission_width_at_300_K_eV": null}}, "structure": {"cell": {"a": 5.536, "c": 11.236}, "sites": [["Ga", "8d", 0.2392, 0.25, 0.125], ["Si", "4a", 0, 0, 0], ["S", "4b", 0, 0, 0.5]], "relaxed_in": "r²SCAN", "starting_structure": "a calculated one from the Alexandria database"}, "ground_state": {"method": "r²SCAN", "program": "our DFT code", "energy_above_hull_meV_per_atom": 51, "magnetic_order": "none"}, "notes_on_the_results": {"notes": ["Charges from +4 to −4 were calculated, in a supercell of 48 atoms whose images lie 10.4 Å apart. There, at one mean-value k-point, away from Γ, VASP relaxed a range of defect structures with PBEsol, and then, with r²SCAN, the best at each charge that the defect held. A relaxation stops, often at its first step in the second functional, once it is predicted to gain under 4 meV more in the first or 8 meV in the second, and that gain is counted. One that runs out of steps may have up to 50 meV left. The size correction (after Kumagai and Oba) uses a static permittivity of 13.5 to 14.8 by axis.", "Aligned by the mean electrostatic potential, HSE06's valence-band top lies 0.23 eV below r²SCAN's, and its conduction-band bottom 0.19 eV above r²SCAN's, whose gap is 1.70 eV with the supercell's settings. Unless it is said below, a deep level stays put while those edges move, so its depth changes by that edge's shift.", "The level (+2/0) takes more than one electron at once (negative U), and there the charge +1 lies 0.19 eV higher. The level (0/−2) takes more than one electron at once (negative U), and there the charge −1 lies 0.10 eV higher.", "At a charge of +2, its 4 nearest Ga (at first 2.38 Å away) move by up to 0.6 Å outwards and 0.4 Å inwards. At a charge of 0, one Ga atom nearby moves 1.1 Å, and then has 1 Si at 2.38 Å, 1 S at 2.40 Å and 1 Ga at 2.59 Å, while one other Ga atom moves 1.0 Å. At a charge of −2, one Ga atom nearby moves 1.7 Å towards the site, and then has 3 Ga at 2.43 to 2.55 Å and 1 Si at 2.56 Å.", "At a charge of −4 it or the atoms near it can rearrange, but the best such structure that was found misses being stable by 0.08 eV where it comes nearest: its 4 nearest Ga (at first 2.38 Å away) move about 0.7 Å inwards.", "These energies put the crystal 51 meV per atom above its competing phases of other formulas, so it is taken as level with them, which narrows the chemical potentials' range or fixes them.", "At a charge of −1 the defect can capture a hole from the valence-band top, which frees 1.11 eV. The energy that the atoms then give to phonons is uncertain, since before they move the captured carrier may lie partly in a band, so it isn't given, and nor is what follows from it. Any error in HSE06's gap passes into these energies. This capture is at the level (0/−1), 1.11 eV above the valence-band top and 1.01 eV below the conduction-band bottom. That isn't among the levels above, since the state at a charge of −1 misses being stable by 0.10 eV where it comes nearest. In that state, with one unpaired electron and 56% of the atoms' spin on three Ga and one Si, one Ga atom nearby moves 1.7 Å towards the site, and then has 3 Ga at 2.45 to 2.70 Å and 1 Si at 2.56 Å.", "Its structures include those of a second search, for the crystal's doping limits, which chooses its own starting structures and charges. That search found the best at charges of −1, −3 and −4. Each of those new best structures, as PBEsol had it, was also relaxed at the charges beside its own, which gave no clearly lower state in which the defect holds its charge. Such a structure was kept in place of the first search's only if r²SCAN put it over 0.05 eV lower, both with and without the size correction and the band edges' moves.", "With the Fermi level at the valence-band top, S on Si's site and a distant vacancy of S together cost 1.4 eV less, so there this vacancy may turn into such a pair.", "With the Fermi level less than 0.22 eV below the conduction-band bottom its energy is below zero, so it would form until it had pushed the Fermi level back. No growth is in equilibrium with so unstable a crystal. Its own atoms' chemical potentials are on average 0.05 eV higher than those that are used, and one element's may be many times that, which would shift the formation energies, but not the levels.", "The size correction reaches 2.7 eV, so the energy at a charge of −3 and −4 is less sure. Only the nearest neighbours are listed, so longer bonds may be left out."]}, "run_times": {"this_property": ["Our DFT code, r²SCAN single point (8 atoms, 75 k-points): 6 s on 4 vCPUs (AMD EPYC).", "Our DFT code, HSE06 single point with band energies (8 atoms, 75 k-points, bands at 2 k-points): 42 s on 16 vCPUs (AMD EPYC).", "Our DFT code, r²SCAN single point with band energies (8 atoms, 147 k-points, bands at 4 k-points): 6 s on 4 vCPUs (Intel Xeon 6975P-C).", "Our DFT code, r²SCAN DFPT Γ-point phonons, permittivity and Born charges with their ground state (8 atoms, 5×5×5 k-mesh, 9×9×9 k-mesh for the density and further k-points of its own for the field's response): 46 s on 16 vCPUs (AMD EPYC).", "pydefect, finite-size charge corrections, 35 runs: 2 to 5 s each on 4 vCPUs, summing to 78 s.", "A calculation may also rest on runs that weren't added for it.", "Its runs, timed or not, include those on the perfect crystal, and any on an element, but not those behind its hull of competing phases."]}}